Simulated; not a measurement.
{"formula": "Zr2Sb", "space_group": "Pnma", "property": "orbital make-up of the electronic states", "method": {"name": "r²SCAN, with Löwdin's projections of the states", "program": "our DFT code", "known_error": "In our tests on 61 crystals, our DFT code and VASP agreed within 0.05 eV on a centre and 1 point on a share nine times in ten, but another choice of orbitals often changes a share by 10 to 60% of itself, and typically moves a centre by 0.1 eV, or by 0.3 for an early metal's d and 0.7 for a metal's p."}, "notes": ["Our DFT code projects the states on free atoms' orbitals, made orthogonal by Löwdin's method, and our own script averages over energy, so counts and shares are approximate.", "A shell's centre is the mean energy of the middle 80% of its filled states, over all its element's atoms, and its marks are the means around their 10% and 90% points. Its count includes its share of the bonds, so a formally empty shell has one too.", "Energies are from the Fermi level, and states are counted down to −17 eV. A shell may have gaps between its marks, so its centre is a mean and needn't be a level. Weight in a distant band can pull a mark far out, and the centre too.", "Densities of states are of both spins, and are converged to about 5%, except beside narrow peaks and in dips. Those at the Fermi level are averaged over about 0.1 eV, so beside a steep edge they take in its tail.", "The rest of the states lies in shells that aren't named, such as most elements' outer s, or in no orbital, as between the atoms. Most metals' empty p shells aren't projected on, so their neighbours' counts and shares take in part of that weight.", "These states are calculated without spin–orbit coupling, which would split Sb 5p."], "caution": "The crystal's structure or ground state is in some doubt; see the notes after the results.", "values": {"filled_shells": {"Zr 4d": {"electrons_per_atom": 3.2, "centre_eV": -1.54, "lower_mark_eV": -4.9, "upper_mark_eV": -0.3}, "Sb 5s": {"electrons_per_atom": 1.4, "centre_eV": -10.12, "lower_mark_eV": -10.7, "upper_mark_eV": -8.7}, "Sb 5p": {"electrons_per_atom": 3.6, "centre_eV": -3.54, "lower_mark_eV": -4.9, "upper_mark_eV": -2.0}}, "states_at_the_fermi_level_per_eV_per_atom": 0.73, "mean_states_per_eV_per_atom_in_ranges_from_the_fermi_level": {"−1.5 to 0 eV": 1.09, "−0.3 to 0 eV": 0.91, "0 to 0.3 eV": 0.49, "0 to 1.5 eV": 0.49}, "shares_at_the_fermi_level_percent": {"Zr 4d": 88, "Sb 5p": 4, "the rest": 8}, "states_at_the_fermi_level_per_eV_per_atom_of_its_element": {"Zr 4d": 0.95, "Sb 5s": 0.011, "Sb 5p": 0.092}}, "structure": {"cell": {"a": 7.466, "b": 3.921, "c": 9.325}, "sites": [["Zr", "4c", 0.0565, 0.25, 0.1711], ["Zr", "4c", 0.1319, 0.25, 0.5641], ["Sb", "4c", 0.2393, 0.25, 0.8637]], "relaxed_in": "r²SCAN", "starting_structure": "a calculated one from the Alexandria database"}, "ground_state": {"method": "r²SCAN", "program": "our DFT code", "energy_above_hull_meV_per_atom": 6, "magnetic_order": "none"}, "notes_on_the_results": {"notes": ["Within 1.5 eV of the Fermi level the density of states, per eV and atom and averaged over about 0.1 eV, is highest (1.54) at −1.05 eV. It stays above half of that from −1.28 to −0.03 eV. Within 1.5 eV of the Fermi level it is lowest (0.31) at +0.35 eV.", "The remaining notes are on the crystal's structure and ground state.", "The crystal lies 6 meV per atom above another structure of this formula, one from the Materials Project in space group I4/mmm."]}, "run_times": {"this_property": ["Our DFT code, r²SCAN single point with density of states (12 atoms, 180 k-points, 1,071-point k-mesh for the density of states): 35 s on 16 vCPUs (Intel Xeon)."]}}